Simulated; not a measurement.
{"formula": "Mn12Fe17", "space_group": "I-43m", "property": "electric field gradients and quadrupole couplings", "method": {"name": "r²SCAN", "program": "dft", "known_error": "In our tests on 74 crystals, none a known magnet or with a U, 83 quadrupole couplings lay typically 10% from the measured ones, but small ones can be far off, and in four salts with nearly degenerate d orbitals Fe's Mössbauer splittings were mostly 1.6 to 3 times too large."}, "notes": ["The gradients are for atoms at rest. Vzz is the tensor's principal value of largest size. A coupling is the size of eQVzz/h, for the isotope's tabulated quadrupole moment Q (Stone, IAEA, INDC(NDS)-0833, 2021). A site's number counts its element's sites in the structure's order.", "The remaining notes are on the crystal's structure and ground state.", "r²SCAN puts the magnetic metals Cr, Fe and Co too low in energy beside many of their compounds, so one that has been made can seem unstable, most of all where that element is among its competing phases.", "r²SCAN can give a metal moments that are too large, or that the real one lacks, and can choose the wrong order.", "r²SCAN's large moments on Mn made several metals' volumes over 5% too large in our tests."], "caution": "Some of these results are doubtful; see the notes after them.", "values": {"sites": {"Mn": {"Vzz_1e21_V_per_m2": 3.28, "asymmetry": 0.32, "isotope": "55Mn", "quadrupole_coupling_size_MHz": 26.2, "highest_NQR_line_MHz": 7.71}, "Fe1": {"Vzz_1e21_V_per_m2": 3.35, "asymmetry": 0.34}, "Fe2": {"Vzz_1e21_V_per_m2": 3.37, "asymmetry": 0.37}, "Fe3": {"Vzz_1e21_V_per_m2": -4.71, "asymmetry": 0.31}}}, "structure": {"cell": {"a": 8.954}, "sites": [["Mn", "24g", 0.0904, 0.0904, 0.2796], ["Fe", "2a", 0, 0, 0], ["Fe", "8c", 0.3154, 0.3154, 0.3154], ["Fe", "24g", 0.1392, 0.1392, 0.5396]], "relaxed_in": "r²SCAN", "starting_structure": "a calculated one from the Alexandria database"}, "ground_state": {"method": "r²SCAN", "program": "dft", "energy_above_hull_meV_per_atom": 180, "magnetic_order": "ferrimagnetic"}, "notes_on_the_results": {"notes": ["By Löwdin's projections, Mn's d orbitals hold 5.86 electrons, and dxy + dx²−y² − (dxz + dyz)/2 − dz² is +0.06, with z along the axis of Vzz. These counts move charge from anions to cations, so they compare only between sites with like neighbours, and to about 0.03 electron. A positive imbalance makes Vzz more positive, but uneven p orbitals, which aren't counted, often outweigh it.", "At Fe1, Fe2 and Fe3, a coarser mesh of k-points may change the gradient by up to a quarter, or by 0.04 × 10²¹ V/m² where it is small.", "The gradients are those of the magnetic state, whose order, uneven filling of the orbitals or slight distortion can give a site a gradient or an asymmetry that the structure's symmetry forbids. Where it makes a site's atoms differ, the largest is given. Vzz runs from ±1.35 to 3.28 at Mn, from +2.26 to +3.37 at Fe2 and from −4.71 to +3.90 at Fe3. An NQR line leaves out the hyperfine field of that order, which would split it.", "The remaining notes are on the crystal's structure and ground state.", "A non-collinear magnetic order, of which none was calculated, is likely to be lower.", "In its magnetic order, a distortion strains the crystal by up to 0.5% and shifts atoms by up to 0.10 Å, which is averaged out in the structure that is given."]}, "run_times": {"this_property": ["r²SCAN single point with electric field gradients, 2 runs (29 atoms, spin-polarised): 27 min (180 k-points) and 1.9 h (7×7×7 k-mesh) on 16 vCPUs (Intel Xeon).", "r²SCAN single point (29 atoms, 294 k-points, spin-polarised): 39 min on 16 vCPUs (Intel Xeon).", "Together these used 47 vCPU-hours."]}}